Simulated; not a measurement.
{"formula": "InGaVF6", "space_group": "P312", "property": "infrared spectrum", "method": {"name": "r²SCAN+U (U = 1 eV on V), from the harmonic vibrations at Γ and the Born charges, with those charges from Berry phases, and with the electronic permittivity in HSE06", "program": "dft", "known_error": "In our tests of r²SCAN on 200 measured infrared and Raman lines of 41 crystals, half of the frequencies were within 1.6% and nine in ten within 7%, soft ones worst, but no intensity was compared with a measurement; none of those tests was on a magnet."}, "notes": ["In our tests HSE06's electronic permittivity was 5% below the measured one in MnO, and 7 to 25% below PBEsol+U's in four oxides.", "By symmetry, the optical modes are 3A1, seen in Raman spectra alone; 5A2, seen in infrared spectra alone; and 8E, seen in both Raman and infrared spectra.", "Only a few kinds of bond are examined in naming a mode's motion, so it may also stretch others.", "The magnetic order has less symmetry than the atoms, and the modes are averaged over its domains, so any splitting that it causes is left out.", "The lines are at their harmonic, transverse frequencies. Stability away from Γ wasn't calculated. Intensities are areas, averaged over directions and for a mole of the formula as it's written. A relative one has the largest as 100, and is null where symmetry forbids the line. Brackets give the direction of the field that is absorbed. Only the main shares of the kinetic energy are given.", "The remaining notes are on the crystal's structure and ground state.", "In our tests on five chlorides and bromides, the gap in r²SCAN with a U was up to 1.5 eV too narrow. We have tested no fluoride, whose gap may be several eV too narrow.", "r²SCAN+U can choose the wrong magnetic order, or give one to a crystal that really has none."], "caution": "The crystal's structure or ground state is in some doubt; see the notes after the results.", "structure": {"cell": {"a": 5.356, "c": 5.915}, "sites": [["In", "1a", 0, 0, 0], ["Ga", "1d", "1/3", "2/3", 0.5], ["V", "1f", "2/3", "1/3", 0.5], ["F", "6l", 0.0262, 0.384, 0.3212]], "relaxed_in": "r²SCAN+U (U = 1 eV on V)", "starting_structure": "a calculated one from the Alexandria database"}, "values": {"infrared_active_lines": 13, "strongest_line_cm-1": 388, "its_intensity_km_per_mol": 833, "total_intensity_km_per_mol": 2126, "highest_polar_longitudinal_frequency_cm-1": 520, "lines": [{"frequency_cm-1": 55, "symmetry": "E (⊥ c)", "relative_intensity": 8, "raman_active": true, "kinetic_energy": "In 67%, F 18%"}, {"frequency_cm-1": 56, "symmetry": "A2 (∥ c)", "relative_intensity": 14, "raman_active": false, "kinetic_energy": "In 66%, F 23%"}, {"frequency_cm-1": 119, "symmetry": "A2 (∥ c)", "relative_intensity": 1, "raman_active": false, "kinetic_energy": "F 76%, V 20%"}, {"frequency_cm-1": 130, "symmetry": "E (⊥ c)", "relative_intensity": 0, "raman_active": true, "kinetic_energy": "F 99%"}, {"frequency_cm-1": 178, "symmetry": "A2 (∥ c)", "relative_intensity": 0, "raman_active": false, "kinetic_energy": "Ga 39%, F 36%, V 24%"}, {"frequency_cm-1": 198, "symmetry": "A1", "relative_intensity": null, "raman_active": true, "kinetic_energy": "F 100%"}, {"frequency_cm-1": 217, "symmetry": "E (⊥ c)", "relative_intensity": 9, "raman_active": true, "kinetic_energy": "F 89%"}, {"frequency_cm-1": 273, "symmetry": "E (⊥ c)", "relative_intensity": 5, "raman_active": true, "kinetic_energy": "Ga 41%, V 30%, F 28%"}, {"frequency_cm-1": 318, "symmetry": "E (⊥ c)", "relative_intensity": 19, "raman_active": true, "kinetic_energy": "F 96%"}, {"frequency_cm-1": 346, "symmetry": "E (⊥ c)", "relative_intensity": 0, "raman_active": true, "kinetic_energy": "F 97%", "motion": "stretches Ga–F"}, {"frequency_cm-1": 388, "symmetry": "E (⊥ c)", "relative_intensity": 100, "raman_active": true, "kinetic_energy": "F 63%, V 34%"}, {"frequency_cm-1": 399, "symmetry": "A2 (∥ c)", "relative_intensity": 31, "raman_active": false, "kinetic_energy": "F 62%, V 33%"}, {"frequency_cm-1": 411, "symmetry": "A1", "relative_intensity": null, "raman_active": true, "kinetic_energy": "F 100%"}, {"frequency_cm-1": 436, "symmetry": "A2 (∥ c)", "relative_intensity": 36, "raman_active": false, "kinetic_energy": "F 71%, Ga 28%", "motion": "stretches Ga–F"}, {"frequency_cm-1": 472, "symmetry": "E (⊥ c)", "relative_intensity": 32, "raman_active": true, "kinetic_energy": "F 78%, Ga 21%", "motion": "stretches Ga–F"}, {"frequency_cm-1": 504, "symmetry": "A1", "relative_intensity": null, "raman_active": true, "kinetic_energy": "F 100%", "motion": "stretches Ga–F"}]}, "ground_state": {"method": "r²SCAN+U", "program": "dft", "energy_above_hull_meV_per_atom": 40, "magnetic_order": "antiferromagnetic", "kind_of_order_is_decided_in_this_method": false}, "notes_on_the_results": {"notes": ["The Born charges, as means over directions and each element's atoms, are 1.76 for In, 3.10 for Ga, 2.05 for V and −1.15 for F. A line's dipole needn't follow from the mean Born charges, since their principal values run from 1.45 to 2.39 for In and from −1.62 to −0.60 for F.", "The remaining notes are on the crystal's structure and ground state.", "The magnetic order is undecided, since the lowest states are too close to rank with confidence.", "The gap depends on the order: in r²SCAN+U and on the same k-points, another state, with a net moment of 3.0 μB per formula unit, has a gap that is 0.07 eV narrower."]}, "run_times": {"this_property": ["r²SCAN+U finite-difference Γ-point phonons with their ground state (18 atoms, 45 k-points, spin-polarised): 4.1 min on 16 vCPUs (AMD EPYC).", "r²SCAN+U single point with Berry-phase polarisation, 28 runs (18 atoms, 6×6×6 k-mesh, spin-polarised): 25 to 86 s each on 16 vCPUs, summing to 29 min.", "HSE06 single point (18 atoms, 18 k-points, spin-polarised): 36 s on 16 vCPUs (AMD EPYC).", "HSE06 DFPT permittivity and Born charges with their ground state (18 atoms, 18 k-points, further k-points of its own for the field's response, spin-polarised): 2.8 min on 32 vCPUs (AMD EPYC).", "Together these used 11 vCPU-hours."]}}